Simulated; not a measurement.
{"material": "P-6m2 MoP(0001) on Pm-3m CoAl(110)", "family": "joints between two conductors", "design": {"substrate": "CoAl", "film": "MoP", "fit": 1}, "method": "One abrupt interface between two stoichiometric slabs in vacuum, at 0 K, with the film strained to the substrate. Indices are on the axes of each space group's standard setting. Each crystal was relaxed beforehand in r²SCAN+rVV10 in VASP. The learned potential PET-MAD ranked its faces and endings, and with D3 chose the arrangement, and but for magnetic metals and some other magnets set the film's thinning and inner displacements and each slab's far face, which DFT holds as they are. r²SCAN+rVV10 in our DFT code (PAW, 480 eV, dipole correction) relaxed up to 6 Å on each side of the interface, and the same atoms of each slab alone, for up to three pairs of endings. The values are those of the pair with the highest work of separation less the cost of its two cuts, which is the potential's less what the bare slabs gain in DFT.", "check_against_measurements": {"summary": "The works were compared with published values for 30 pairs. The 6 pairs of solid elements, whose values rest on estimated surface energies, were 0.27 J/m² off (root mean square), but the 24 of a metal on a carbide, nitride or boride, mostly measured as liquid drops and then raised by 28% (the median by which the solid metals' calculated surface energies exceed their liquids' measured surface tensions), were 1.3 J/m² too high on average, and their differences hardly beat predicting none (1.15 against 1.26 J/m²). The work functions of 41 faces, nearly all of elements, were 0.31 eV off, and 0.11 eV too low on average. Works between other compounds, and the distance, are unchecked. About a fifth of the library was added after this comparison: most of its magnets, ordered alloys and semimetals, every crystal of over 24 atoms, and those with Pr, Nd or a noble gas.", "properties": {"work of separation": {"bar": "missed, with an error in a change of 1.18 J/m², against a bar of 0.45 and 1.44 for predicting no change", "least_change_taken_as_resolved": "1.45 J/m²"}, "contact potential": {"bar": "missed, with an error in a change of 0.41 eV, against a bar of 0.30 and 0.82 for predicting no change", "least_change_taken_as_resolved": "0.45 eV"}}}, "warnings": ["Nothing tests how far the two crystals would react in time, or whether this interface could be grown. Other faces, endings or oxygen contents can give very different values."], "substrate": {"formula": "CoAl", "space_group": "Pm-3m", "lattice_lengths_A": [2.817, 2.817, 2.817], "face": "(110)", "cells_in_the_ending": 1, "outer_planes_before_relaxing": "CoAl, CoAl at 2.0 Å", "on_the_relaxed_bare_face": "each element's outermost atom lies at a depth of 0.0 Å for Al and 0.2 Å for Co", "bare_work_function_eV": 5.0}, "film": {"formula": "MoP", "space_group": "P-6m2", "lattice_lengths_A": [3.229, 3.229, 3.18], "face": "(0001)", "cells_in_the_ending": 1, "outer_planes_before_relaxing": "Mo, P at 1.6 Å", "on_the_relaxed_bare_face": "each element's outermost atom lies at a depth of 0.0 Å for Mo and 1.4 Å for P", "note": "The lattice lengths are the unstrained crystal's, and the bare levels the strained film's.", "bare_work_function_eV": 4.24}, "fit": "5 cells of MoP(0001) on 4 of CoAl(110), with [10-10] along [001], in 44.9 Å² and 88 atoms; the film is strained by +0.7% and −1.3% in the plane and +0.3% along its normal", "values": {"work_of_separation_J_per_m2": 4.71, "shortest_distance_across_A": 2.29, "contact_potential_eV": -0.75}, "standard_errors": {}, "definitions": {"work_of_separation_J_per_m2": "The energy to part the interface into two relaxed slabs, with the film still strained.", "shortest_distance_across_A": "The shortest distance between an atom of the substrate and one of the film.", "contact_potential_eV": "The film's work function less the substrate's, on the bare faces that join."}, "search": ["the learned potential PET-MAD, with D3's dispersion, relaxed 32 placings of 2 pairs of endings, and has a work of separation of 4.99 J/m² for this one", "CoAl ends, before relaxing and in one cell of its face, in CoAl, CoAl at 2.0 Å", "MoP ends, before relaxing and in one cell of its face, in Mo, P at 1.6 Å"], "other_endings": [], "bonding": "shortest distance across 2.29 Å (Mo–Co, the film's atom first); contacts within 1.17 times their covalent radii and 0.7 Å of both atoms' shortest: Mo–Co 11.1 per nm² at 2.29–2.76 Å, Mo–Al 20.1 per nm² at 2.60–3.01 Å", "structure": {"cell_A": [[-5.633, 0.0, 0.0], [-2.817, -7.966, 0.0], [0.0, 0.0, 38.4]], "symbols": "Co Al Co Al Co Al Co Al Co Al Co Al Co Al Co Al Co Al Co Al Co Al Co Al Co Al Co Al Co Al Co Al Co Al Co Al Co Al Co Al Co Al Co Al Co Al Co Al P Mo P Mo P Mo P Mo P Mo P Mo P Mo P Mo P Mo P Mo P Mo P Mo P Mo P Mo P Mo P Mo P Mo P Mo P Mo P Mo", "substrate_atoms": 48, "positions_from_the_learned_potential_A": [[-5.63, -1.99, 7.7], [-4.22, -3.98, 7.54], [-5.63, -3.98, 9.64], [-4.22, -1.99, 9.59], [-5.63, -1.99, 11.59], [-4.23, -3.98, 11.58], [-5.63, -3.98, 13.58], [-4.22, -2.0, 13.57], [-5.64, -1.99, 15.54], [-4.22, -3.99, 15.58], [-5.62, -4.08, 17.57], [-4.34, -2.02, 17.56], [-2.82, -1.99, 7.7], [-1.41, -3.98, 7.54], [-2.82, -3.98, 9.64], [-1.41, -1.99, 9.59], [-2.82, -1.99, 11.59], [-1.41, -3.98, 11.58], [-2.82, -3.98, 13.58], [-1.41, -2.0, 13.57], [-2.81, -2.0, 15.54], [-7.03, -3.98, 15.58], [-2.8, -3.88, 17.57], [-1.43, -1.93, 17.59], [-5.63, -5.97, 7.7], [-4.22, -7.96, 7.54], [-2.82, -0.0, 9.64], [-4.22, -5.98, 9.59], [-5.63, -5.97, 11.59], [-1.41, -0.0, 11.58], [-5.63, -7.97, 13.56], [-4.23, -5.97, 13.57], [-5.63, -5.97, 15.54], [-1.44, -0.0, 15.56], [-5.68, -7.97, 17.57], [-4.25, -6.04, 17.59], [-2.82, -5.97, 7.7], [-7.04, -7.96, 7.54], [-5.63, -0.0, 9.64], [-7.04, -5.98, 9.59], [-2.82, -5.97, 11.59], [-4.23, -0.0, 11.58], [-0.0, -0.0, 13.57], [-7.04, -5.97, 13.57], [-2.82, -5.97, 15.54], [-4.18, -0.0, 15.53], [-5.59, -0.0, 17.41], [-7.16, -5.94, 17.56], [-5.11, -7.97, 30.86], [-3.24, -7.96, 29.26], [-5.11, -7.96, 27.68], [-3.24, -7.96, 26.08], [-5.11, -7.96, 24.47], [-3.23, -7.96, 22.89], [-5.11, -7.96, 21.31], [-3.38, -7.95, 19.64], [-5.11, -1.59, 30.86], [-3.24, -1.59, 29.26], [-5.11, -1.59, 27.68], [-3.24, -1.59, 26.08], [-5.11, -1.59, 24.48], [-3.25, -1.59, 22.91], [-5.1, -1.56, 21.18], [-3.12, -1.59, 19.78], [-5.11, -4.78, 30.86], [-3.24, -4.78, 29.26], [-5.11, -4.78, 27.68], [-3.24, -4.78, 26.08], [-5.11, -4.77, 24.48], [-3.24, -4.79, 22.91], [-5.12, -4.74, 21.28], [-3.29, -4.78, 19.76], [-2.29, -3.19, 30.86], [-6.06, -3.18, 29.26], [-2.29, -3.18, 27.68], [-6.06, -3.18, 26.08], [-2.29, -3.19, 24.48], [-6.06, -3.17, 22.91], [-2.3, -3.22, 21.27], [-6.1, -3.17, 19.76], [-2.29, -6.37, 30.86], [-6.06, -6.37, 29.26], [-2.29, -6.37, 27.68], [-6.06, -6.37, 26.08], [-2.29, -6.37, 24.48], [-6.07, -6.36, 22.91], [-2.28, -6.39, 21.18], [-5.94, -6.37, 19.78]], "relaxed_positions_A": [[-5.63, -1.99, 7.7], [-4.22, -3.98, 7.54], [-5.63, -3.98, 9.64], [-4.22, -1.99, 9.59], [-5.63, -1.99, 11.59], [-4.23, -3.98, 11.58], [-5.64, -3.98, 13.59], [-4.23, -2.0, 13.58], [-5.65, -2.0, 15.56], [-4.23, -3.99, 15.6], [-5.64, -4.05, 17.6], [-4.33, -2.02, 17.6], [-2.82, -1.99, 7.7], [-1.41, -3.98, 7.54], [-2.82, -3.98, 9.64], [-1.41, -1.99, 9.59], [-2.82, -1.99, 11.59], [-1.41, -3.98, 11.58], [-2.82, -3.99, 13.59], [-1.42, -2.0, 13.58], [-2.83, -2.0, 15.56], [-7.05, -3.98, 15.6], [-2.82, -3.92, 17.6], [-1.44, -1.93, 17.6], [-5.63, -5.97, 7.7], [-4.22, -7.96, 7.54], [-2.82, -0.0, 9.64], [-4.22, -5.98, 9.59], [-5.63, -5.97, 11.59], [-1.41, -0.0, 11.58], [-5.64, -7.97, 13.57], [-4.24, -5.97, 13.58], [-5.65, -5.97, 15.56], [-1.45, -0.0, 15.58], [-5.7, -7.97, 17.6], [-4.26, -6.04, 17.6], [-2.82, -5.97, 7.7], [-7.04, -7.96, 7.54], [-5.63, -0.0, 9.64], [-7.04, -5.98, 9.59], [-2.82, -5.97, 11.59], [-4.23, -0.0, 11.58], [-0.01, -0.0, 13.59], [-7.05, -5.97, 13.58], [-2.83, -5.97, 15.56], [-4.2, -0.0, 15.55], [-5.61, -0.0, 17.45], [-7.15, -5.96, 17.6], [-5.05, -7.96, 30.9], [-3.18, -7.96, 29.3], [-5.05, -7.96, 27.72], [-3.18, -7.96, 26.12], [-5.05, -7.96, 24.52], [-3.17, -7.96, 22.93], [-5.05, -7.96, 21.37], [-3.33, -7.95, 19.68], [-5.05, -1.59, 30.9], [-3.18, -1.59, 29.3], [-5.05, -1.59, 27.72], [-3.18, -1.58, 26.12], [-5.05, -1.58, 24.53], [-3.19, -1.6, 22.95], [-5.03, -1.55, 21.25], [-3.06, -1.59, 19.82], [-5.05, -4.77, 30.9], [-3.18, -4.77, 29.3], [-5.05, -4.77, 27.72], [-3.18, -4.77, 26.12], [-5.05, -4.76, 24.52], [-3.18, -4.79, 22.95], [-5.05, -4.72, 21.33], [-3.22, -4.81, 19.79], [-2.23, -3.18, 30.9], [-6.0, -3.18, 29.3], [-2.24, -3.18, 27.72], [-6.0, -3.18, 26.12], [-2.24, -3.18, 24.52], [-5.99, -3.16, 22.95], [-2.24, -3.22, 21.33], [-6.03, -3.15, 19.79], [-2.23, -6.37, 30.9], [-6.0, -6.37, 29.3], [-2.24, -6.37, 27.72], [-6.0, -6.36, 26.12], [-2.23, -6.37, 24.53], [-6.01, -6.35, 22.95], [-2.21, -6.4, 21.25], [-5.87, -6.36, 19.83]], "largest_force_eV_per_A": 0.041}, "run_times": ["structure search with the learned potential PET-MAD and D3 (88 atoms): 90 s on 16 vCPUs (Intel Xeon).", "r²SCAN+rVV10 relaxation of a slab in our DFT code, 3 runs (40 to 88 atoms): 31 to 239 s each on 16 vCPUs (AMD EPYC, Intel Xeon).", "r²SCAN+rVV10 single point of a slab in our DFT code, 3 runs (40 to 88 atoms): 28 to 566 s each on 16 vCPUs (Intel Xeon)."]}